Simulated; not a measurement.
{"formula": "Ba2CoWO6", "space_group": "Fm-3m", "property": "the electronic and static permittivities, Born charges and optical vibrations at Γ", "method": {"name": "the dielectric response, starting from the crystal as relaxed in B3LYP", "program": "Our DFT code for the ground state", "in_general": "Perturbation theory gives the electronic permittivity and, except in most magnets, the Born charges. Where it can't take the ground state's functional, another stands in. Harmonic vibrations give the ions' part. Against measurements, r²SCAN's electronic permittivity was typically 5% off (HSE06's 2%), at worst 31% high or 66% low, and the top frequency 3%. Across 120 crystals, r²SCAN's static permittivity was typically 4% off below 20, and 21% above. Our DFT code gives the electrons' response and force constants. A repeat uses VASP. Our own scripts take slopes where runs give only forces or Berry phases, impose symmetry and sum rules, find the modes, and apply Gonze and Lee's formulas."}, "structure": {"cell": {"a": 8.201}, "sites": [["Ba", "8c", 0.25, 0.25, 0.25], ["Co", "4a", 0, 0, 0], ["W", "4b", 0.5, 0.5, 0.5], ["O", "24e", 0.2641, 0, 0]], "relaxed_in": "B3LYP", "starting_structure": "a measured one from the Crystallography Open Database"}, "values": {"electronic_permittivity": null, "static_permittivity": null, "refractive_index": null, "birefringence": null, "lowest_optical_vibration_at_Γ_in_cm⁻¹": null, "highest_vibration_at_Γ_without_the_longitudinal_shift_in_cm⁻¹": null, "highest_vibration_at_Γ_with_the_longitudinal_shift_in_cm⁻¹": null}, "notes_on_the_results": {"notes": ["Permittivity: no result. Its electrons found their state only from a start with a U, so the response's own runs could settle in another."]}}